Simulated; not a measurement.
{"formula": "SrOsO3", "space_group": "C2/m", "property": "Mössbauer parameters", "of": {"nucleus": "189Os"}, "method": {"name": "r²SCAN", "program": "dft", "known_error": "These runs use the DFT code's usual PAW data, as the ground state did."}, "notes": ["The parameters are for atoms at rest. Velocities are for the γ ray of 36.2 keV. The coupling is eQVzz, for the ground level's tabulated quadrupole moment Q of +860 mb (Stone, IAEA, INDC(NDS)-0833, 2021).", "The hyperfine field rests on the calculated magnetic order, leaves out its orbital and dipolar parts, which can be as large, and isn't given as a value. It has hardly been tested at this nucleus, and may be several times off.", "The isomer shift is against a source of ¹⁸⁹Ir, from the density at the nucleus by a straight line that is fitted to the measured shifts of 5 sites. So few sites, none of them in an alloy, make the known error itself unsure, and three of them are complex ions, which we calculated in salts of our own choice. We haven't compared this nucleus's calculated couplings with measured ones.", "Spin–orbit coupling is left out, which can move the gradients at and beside Os. In our tests it moved some heavy elements' by next to nothing, and Bi's in Bi₂Se₃ by over half.", "The gradients are those of the magnetic state, whose order, uneven filling of the orbitals or slight distortion can give a site a gradient or an asymmetry that the structure's symmetry forbids.", "The gradient at Os depends on how its open d shell is filled, which spin–orbit coupling, left out here, can change. In our tests on four salts of Fe with nearly degenerate d orbitals, the splittings were mostly 1.6 to 3 times too large.", "The remaining notes are on the crystal's structure and ground state.", "The magnetic orders were compared without spin–orbit coupling, which is strong on Os, and can change which is lowest.", "r²SCAN can choose the wrong magnetic order, or give one to a crystal that really has none."], "caution": "The crystal's structure or ground state is in some doubt; see the notes after the results.", "structure": {"cell": {"a": 12.936, "b": 5.755, "c": 4.235, "beta": 103.35}, "sites": [["Sr", "4i", 0.1635, 0, 0.2053], ["Os", "4i", 0.4369, 0, 0.2723], ["O", "4g", 0, 0.2832, 0], ["O", "8j", 0.1603, 0.2683, 0.6931]], "relaxed_in": "r²SCAN", "starting_structure": "a calculated one from the Alexandria database"}, "values": {"sites": {"Os": {"isomer_shift_mm_per_s": -1.5, "quadrupole_coupling_mm_per_s": 48.49, "Vzz_1e21_V_per_m2": 68.1, "asymmetry": 0.03, "Vzz_axis": "at 77° to its shortest bond (to O)", "contact_hyperfine_field_T": null}}}, "ground_state": {"method": "r²SCAN", "program": "dft", "energy_above_hull_meV_per_atom": 2, "magnetic_order": "antiferromagnetic"}, "notes_on_the_results": {"notes": ["At Os the calculation gives a contact hyperfine field of size 35.9 T.", "By Löwdin's projections in the DFT code, Os's d orbitals hold 5.99 electrons, and dxy + dx²−y² − (dxz + dyz)/2 − dz² is −0.21, with z along the axis of Vzz. These counts move charge from anions to cations, so they compare only between sites with like neighbours, and to about 0.03 electron. A positive imbalance makes Vzz more positive, but uneven p orbitals, which aren't counted, often outweigh it.", "The remaining notes are on the crystal's structure and ground state.", "Without a U, the gap in r²SCAN of a compound with moments on an open d shell can be several times too narrow."]}, "run_times": {"this_property": ["r²SCAN single point with electric field gradients (20 atoms, 140 k-points, spin-polarised): 56 s on 16 vCPUs (Intel Xeon).", "r²SCAN single point (20 atoms, 140 k-points, spin-polarised): 59 s on 16 vCPUs (Intel Xeon).", "Together these used 31 vCPU-minutes."]}}